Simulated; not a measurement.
{"formula": "Hf2Cu2Ga3", "space_group": "C2/m", "property": "Bader charges", "method": {"name": "r²SCAN, with Bader's analysis of the density", "program": "our DFT code", "known_error": "In our tests on over 100 crystals, our DFT code's and VASP's mean charges of an element differed by 0.01 e in the median, and by about 0.3 e at most, in perchlorates, where our DFT code's match a calculation with all the electrons."}, "notes": ["Sites are numbered by element in the order of the structure's list, and are given only where an element's atoms differ by 0.05 e or more.", "A Bader charge is not an oxidation state: in a salt it's usually smaller, and in an alloy it also counts how the atoms share the space.", "Our own script averages the atoms' charges, and gives any maximum of the density on a bond between two like atoms of a non-metal or metalloid to those atoms.", "Electrons between the atoms, as in an electride, count as an atom's unless the density has a maximum there.", "The values leave out spin–orbit coupling."], "structure": {"cell": {"a": 9.736, "b": 4.007, "c": 6.156, "beta": 113.23}, "sites": [["Hf", "4i", 0.3503, 0, 0.2302], ["Cu", "4i", 0.093, 0, 0.4237], ["Ga", "2a", 0, 0, 0], ["Ga", "4i", 0.3443, 0, 0.7395]], "relaxed_in": "r²SCAN", "starting_structure": "a calculated one from the Alexandria database"}, "values": {"mean_charges_e": {"Hf": 1.48, "Cu": -0.68, "Ga": -0.54}, "charges_of_unlike_sites_e": {"Ga1": -0.36, "Ga2": -0.62}, "mean_basin_volumes_Å3": {"Hf": 15.4, "Cu": 14.4, "Ga": 16.9}}, "ground_state": {"method": "r²SCAN", "program": "our DFT code", "energy_above_hull_meV_per_atom": 67, "magnetic_order": "none"}, "notes_on_the_results": {"notes": ["The remaining notes are on the crystal's structure and ground state.", "Another structure of this formula, one from Alexandria in space group Cmcm, lies 46 meV per atom below the crystal."]}, "run_times": {"this_property": ["Our DFT code, r²SCAN single point with Bader charges (7 atoms, 800 k-points): 2.1 min on 4 vCPUs (Intel Xeon)."]}}